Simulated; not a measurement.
{"formula": "K3Ce3MgS8", "space_group": "R-3m", "property": "electric field gradients and quadrupole couplings", "method": {"name": "r²SCAN+rVV10", "program": "dft", "known_error": "In our tests on 74 crystals, none a known magnet or with a U, 83 quadrupole couplings lay typically 10% from the measured ones, but small ones can be far off, and in four salts with nearly degenerate d orbitals Fe's Mössbauer splittings were mostly 1.6 to 3 times too large."}, "notes": ["The gradients are for atoms at rest. Vzz is the tensor's principal value of largest size. A coupling is the size of eQVzz/h, for the isotope's tabulated quadrupole moment Q (Stone, IAEA, INDC(NDS)-0833, 2021). A site's number counts its element's sites in the structure's order.", "Spin–orbit coupling is left out, which can move the gradients at and beside Ce. In our tests it moved some heavy elements' by next to nothing, and Bi's in Bi₂Se₃ by over half.", "The gradients are those of the magnetic state, whose order, uneven filling of the orbitals or slight distortion can give a site a gradient or an asymmetry that the structure's symmetry forbids. Where it makes a site's atoms differ, the largest is given. An NQR line leaves out the hyperfine field of that order, which would split it.", "The remaining notes are on the crystal's structure and ground state.", "r²SCAN leaves the 4f electron of trivalent Ce at the Fermi level, which can make an insulator a metal. A partly filled 4f shell has several states in r²SCAN, and a calculation can end in one that is up to 0.1 eV per atom above the lowest.", "r²SCAN+rVV10 can give a metal moments that are too large, or that the real one lacks, and can choose the wrong order."], "caution": "Some of these results are doubtful; see the notes after them.", "structure": {"cell": {"a": 8.079, "c": 21.961}, "sites": [["K", "9d", 0.5, 0, 0.5], ["Ce", "9e", 0.5, 0, 0], ["Mg", "3a", 0, 0, 0], ["S", "6c", 0, 0, 0.2636], ["S", "18h", 0.1635, 0.8365, 0.0648]], "relaxed_in": "r²SCAN+rVV10", "starting_structure": "a calculated one from the Alexandria database"}, "values": {"sites": {"K": {"Vzz_1e21_V_per_m2": -1.74, "asymmetry": 0.4, "isotope": "39K", "quadrupole_coupling_size_MHz": 2.54, "highest_NQR_line_MHz": 1.3}, "Ce": {"Vzz_1e21_V_per_m2": null}, "Mg": {"Vzz_1e21_V_per_m2": 0.2, "asymmetry": 0.0, "Vzz_axis": "along c", "isotope": "25Mg", "quadrupole_coupling_size_MHz": 0.978, "highest_NQR_line_MHz": 0.293}, "S1": {"Vzz_1e21_V_per_m2": 0.51, "asymmetry": 0.0, "isotope": "33S", "quadrupole_coupling_size_MHz": 0.864, "highest_NQR_line_MHz": 0.432}, "S2": {"Vzz_1e21_V_per_m2": -0.64, "asymmetry": 0.28, "isotope": "33S", "quadrupole_coupling_size_MHz": 1.08, "highest_NQR_line_MHz": 0.548}}}, "ground_state": {"method": "r²SCAN+rVV10", "program": "dft", "energy_above_hull_meV_per_atom": 61, "magnetic_order": "ferromagnetic", "kind_of_order_is_decided_in_this_method": false}, "notes_on_the_results": {"notes": ["In 10²¹ V/m², Vzz comes out as +8.0 (asymmetry 0.52) at Ce. That isn't given as a value, since the f shell may be partly filled, and this calculation can't be relied on for which of its orbitals are filled.", "At K, S1 and S2, a coarser mesh of k-points may change the gradient by up to a quarter, or by 0.04 × 10²¹ V/m² where it is small.", "The remaining notes are on the crystal's structure and ground state.", "The magnetic order is undecided, since the lowest states are too close to rank with confidence.", "The ground state's Fermi level lies less than 0.1 eV above a gap of about 1.1 eV, with 1 electron between them for every 15 atoms, and less than 0.1 eV below a gap of about 0.4 eV, with 2 holes between them for every 15 atoms."]}, "run_times": {"this_property": ["r²SCAN+rVV10 single point with electric field gradients, 2 runs (15 atoms, spin-polarised): 1.9 min (6×6×6 k-mesh) and 2.1 min (448 k-points) on 16 vCPUs (Intel Xeon)."]}}